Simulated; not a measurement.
{"formula": "BaLa3Cr3TiO12", "space_group": "Pmmm", "property": "band gap and magnetic moments under pressure", "method": {"name": "r²SCAN+U (U = 1 eV on Cr and 1.4 eV on Ti), from cells of slightly less and more volume with the shape and atoms relaxed, at 0 K", "program": "dft", "known_error": "In our tests of r²SCAN on nine mostly stiff crystals without moments, the gap's dE/d ln V was on average 1.0 eV from the measured one and its dE/dP 7 meV per GPa, though a soft crystal's error per GPa can be many times that, and those tests say nothing of a magnet's slopes."}, "notes": ["The remaining notes are on the crystal's structure and ground state.", "In our tests on oxides, the gap in r²SCAN with a U missed measured ones by 0.5 eV on average, and was about as often too wide as too narrow.", "r²SCAN+U can choose the wrong magnetic order, or give one to a crystal that really has none."], "caution": "Some of these results are doubtful; see the notes after them.", "values": {"gap_slope_with_pressure_meV_per_GPa": -6.5, "gap_slope_with_log_volume_eV": 1.26, "least_direct_gap_slope_with_log_volume_eV": null, "log_moment_slope_with_log_volume": 0.23, "hydrostatic_bulk_modulus_GPa": 194}, "structure": {"cell": {"a": 3.905, "b": 5.549, "c": 11.009}, "sites": [["Ba", "1a", 0, 0, 0], ["La", "1c", 0, 0, 0.5], ["La", "2r", 0, 0.5, 0.2565], ["Cr", "1h", 0.5, 0.5, 0.5], ["Cr", "2s", 0.5, 0, 0.2521], ["Ti", "1f", 0.5, 0.5, 0], ["O", "1e", 0, 0.5, 0], ["O", "1g", 0, 0.5, 0.5], ["O", "2q", 0, 0, 0.2608], ["O", "4v", 0.5, 0.2508, 0.376], ["O", "4v", 0.5, 0.2628, 0.1303]], "relaxed_in": "r²SCAN+U (U = 1 eV on Cr and 1.4 eV on Ti)", "starting_structure": "a calculated one from the Materials Project"}, "ground_state": {"method": "r²SCAN+U", "program": "dft", "energy_above_hull_meV_per_atom": 26, "band_gap_eV": 2.2, "magnetic_order": "antiferromagnetic"}, "notes_on_the_results": {"notes": ["With 2% less and more volume (steps of 0.02 in ln V), and the shape and atoms relaxed, in the same magnetic order, the pressure changes by +4.06 and −3.72 GPa, which is a bulk modulus of 194 GPa. Each 1% of volume changes a by 0.34%, b by 0.34% and c by 0.32%.", "The r²SCAN+U gap changes by −25 meV when squeezed and by +26 meV when stretched, so dE/d ln V is 1.26 eV and dE/dP is −6.5 meV per GPa.", "The least direct gap is given no slope, since the cell folds the bands of a smaller one.", "The integral of the spin density's size, which is 0.45 μB per atom, changes by −0.47% when squeezed and by +0.46% when stretched, so d ln m/d ln V is 0.23.", "A small strain leads to a lower energy, so the structure may be unstable, and these results are for it with its symmetry kept."]}, "run_times": {"this_property": ["r²SCAN+U relaxation in a fixed cell, 6 runs (40 atoms, 105 k-points, spin-polarised): from 35 s (1 step) to 2.0 min (5 steps) on 16 vCPUs (AMD EPYC), summing to 6.8 min.", "r²SCAN+U single point with band energies, 3 runs (40 atoms, 105 k-points, bands at 26 k-points, spin-polarised): 38 to 50 s each on 16 vCPUs (AMD EPYC), summing to 2.3 min.", "Together these used 2.4 vCPU-hours."]}}